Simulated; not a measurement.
{"formula": "CaLaMnCrO6", "space_group": "Pc", "property": "a calculation that gave no result", "of": {"calculation": "a switching path"}, "method": {"name": "a switching path, for the crystal as relaxed in r²SCAN+U (U = 1.7 eV on Mn and 1 eV on Cr)", "program": "The DFT code for the ground state"}, "notes": ["The remaining notes are on the crystal's structure and ground state.", "In our tests on oxides, the gap in r²SCAN with a U missed measured ones by 0.5 eV on average, and was about as often too wide as too narrow.", "r²SCAN+U can choose the wrong magnetic order, or give one to a crystal that really has none."], "structure": {"cell": {"a": 5.394, "b": 5.393, "c": 9.325, "beta": 125.25}, "sites": [["Ca", "2a", 0, 0.2159, 0], ["La", "2a", 0.4893, 0.2708, 0.4999], ["Mn", "2a", 0.2432, 0.2505, 0.7503], ["Cr", "2a", 0.7423, 0.2512, 0.2494], ["O", "2a", 0.0563, 0.0229, 0.281], ["O", "2a", 0.4163, 0.4718, 0.2129], ["O", "2a", 0.4834, 0.0313, 0.7189], ["O", "2a", 0.5579, 0.2579, 0.9945], ["O", "2a", 0.9393, 0.2373, 0.505], ["O", "2a", 1.0018, 0.4616, 0.7867]], "relaxed_in": "r²SCAN+U (U = 1.7 eV on Mn and 1 eV on Cr)", "starting_structure": "a calculated one from the Alexandria database"}, "ground_state": {"method": "r²SCAN+U", "program": "dft", "energy_above_hull_meV_per_atom": 0, "magnetic_order": "ferrimagnetic"}, "notes_on_the_results": {"notes": ["The polarisation would be the change from a reference, a non-polar structure halfway to the reversed crystal, and each one that DFT was given couldn't be relaxed, or changed too far as it relaxed. The search found only far references, which take a large shear, or a shift of over 1.2 Å for some atom or 0.56 Å as a root mean square. A real crystal may well not switch by so long a route. Of four far references that were found, DFT was given only the nearest two."]}, "run_times": {"this_calculation": ["The learned potential PET-OMat, screening of polarisation-switching paths (20 atoms, 4 paths): 44 s on 4 vCPUs (AMD EPYC).", "r²SCAN+U relaxation, 5 runs (20 atoms, spin-polarised): from 33 s (175 k-points, 2 steps) to 1.9 min (36 k-points, 33 steps) on 16 vCPUs (AMD EPYC), summing to 5.3 min.", "r²SCAN+U single point (20 atoms, 144 k-points, spin-polarised): 36 s on 16 vCPUs (AMD EPYC).", "Together these used 97 vCPU-minutes."]}}